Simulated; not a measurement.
{"formula": "Li3ScRh2O6", "space_group": "C2/m", "property": "band gap", "method": {"name": "HSE06, without phonons or spin–orbit coupling, but for the values that name the coupling", "program": "dft", "known_error": "In our tests on 13 compounds of Ru, Rh or Os without moments, to which it gave under 2.3 eV, HSE06's gap was always wider than the measured one, by 0.35 eV on average."}, "notes": ["If this gap lies between the filled and the empty d levels of Rh, excitations within that shell can absorb light far below it.", "HSE06's band edges were sought on its k-mesh, at points where the ground state's bands lie at or near their edges, and where its own levels pointed to a narrower gap. So a place that symmetry doesn't fix is usually taken from those bands, and is only rough.", "Coordinates of k are in the reciprocal axes of the conventional cell."], "structure": {"cell": {"a": 12.917, "b": 3.064, "c": 5.945, "beta": 103.91}, "sites": [["Li", "2a", 0, 0, 0], ["Li", "4i", 0.3295, 0, 0.6707], ["Sc", "2c", 0, 0, 0.5], ["Rh", "4i", 0.3349, 0, 0.1711], ["O", "4i", 0.1686, 0, 0.5969], ["O", "4i", 0.1717, 0, 0.0643], ["O", "4i", 0.498, 0, 0.7414]], "relaxed_in": "r²SCAN", "starting_structure": "a calculated one from the Alexandria database"}, "values": {"band_gap_eV": 3.43, "gap_type": "indirect", "valence_top_at": "zone-boundary point k = (1, 0, 0)", "conduction_bottom_at": "near k = (0.03, 0.3, 0.49)", "least_direct_gap_eV": 3.66, "least_direct_gap_at": "near k = (0, 0.27, 0.5)", "band_gap_with_spin_orbit_eV": 3.43}, "ground_state": {"method": "r²SCAN", "program": "dft", "energy_above_hull_meV_per_atom": 1, "band_gap_eV": 1.87, "magnetic_order": "none"}, "notes_on_the_results": {"notes": ["Spin–orbit coupling doesn't change the gap in r²SCAN on this structure, and so is taken not to change HSE06's."]}, "run_times": {"this_property": ["HSE06 single point with band energies (12 atoms, 96 k-points, bands at 7 k-points): 27 s on 16 vCPUs (Intel Xeon).", "r²SCAN+SOC single point with band energies (12 atoms, 96 k-points, with a search for the band edges over many further k-points): 11 s on 16 vCPUs (Intel Xeon).", "Together these used 10 vCPU-minutes.", "Of these, the runs added for a study of the band edges with spin–orbit coupling (methods run: r²SCAN+SOC) used 2.9 vCPU-minutes.", "A calculation may also rest on runs that weren't added for it."]}}